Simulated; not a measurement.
{"formula": "C11H20N2O", "space_group": "P2_1", "property": "relaxed structure and formation energy", "method": {"name": "r²SCAN+rVV10", "program": "dft", "known_error": "On molecular and organic crystals with hydrogen in our tests, none with a Hubbard U, it put 14 formation energies 0.1 eV per atom below their measured enthalpies, and made volumes 5% too small, on average. Its competing phases and elements may have used any of our builds. Put on one zero, their energies agreed within 0.13 meV per atom in nine of ten, but about one magnetic run in fifty ended in another state."}, "notes": ["A learned potential took the relaxation's first steps, and DFT finished it. No distortion of lower symmetry was looked for, except any that an order of spins or orbitals brings, so the crystal may be unstable against one.", "The hull is built from a list of measured and predicted phases of these elements, in the same method. Most of those were relaxed by a learned potential and then loosely by DFT, which in a few left the potential's cell as it was.", "The formation energy leaves out zero-point energy, which matters with so much hydrogen.", "The cohesive energy is relative to free atoms, and not to free molecules.", "An organic compound can lie far above the hull and still keep, since its bonds change only over high barriers.", "The groups are judged by their atoms' distances, and leave out bonds to metals.", "A label such as C1 counts that element's sites, in the structure's order.", "The formation energy is relative to graphite, H₂ molecules, O₂ molecules and N₂ molecules.", "Our list of phases has no other structure of this formula, so none was compared.", "In a crystal of molecules, the gap in r²SCAN+rVV10 was typically 35 to 45% narrower than by G₀W₀ in our tests."], "structure": {"cell": {"a": 6.067, "b": 8.733, "c": 9.664, "beta": 92.3}, "sites": [["C", "2a", 0.0172, 0, 0.3511], ["C", "2a", 0.0385, 0.3341, 0.6822], ["C", "2a", 0.0733, 0.2178, 0.0935], ["C", "2a", 0.0723, 0.4623, 0.2132], ["C", "2a", 0.1423, 0.7556, 0.6966], ["C", "2a", 0.2414, 0.2827, 0.6063], ["C", "2a", 0.313, 0.2378, 0.0562], ["C", "2a", 0.3118, 0.491, 0.1801], ["C", "2a", 0.3659, 0.5568, 0.6016], ["C", "2a", 0.3747, 0.407, 0.049], ["C", "2a", 0.4329, 0.3927, 0.635], ["H", "2a", 0.0402, 0.014, 0.8661], ["H", "2a", 0.0357, 0.7655, 0.9901], ["H", "2a", 0.03, 0.0975, 0.1033], ["H", "2a", 0.0327, 0.5134, 0.3117], ["H", "2a", 0.0652, 0.0088, 0.4617], ["H", "2a", 0.0686, 0.321, 0.7942], ["H", "2a", 0.1047, 0.7638, 0.3475], ["H", "2a", 0.1573, 0.0393, 0.294], ["H", "2a", 0.202, 0.2824, 0.4944], ["H", "2a", 0.2875, 0.1654, 0.635], ["H", "2a", 0.2902, 0.4593, 0.9583], ["H", "2a", 0.3284, 0.5678, 0.4895], ["H", "2a", 0.3386, 0.1818, 0.9568], ["H", "2a", 0.3371, 0.6146, 0.169], ["H", "2a", 0.4196, 0.1799, 0.1342], ["H", "2a", 0.4185, 0.4522, 0.267], ["H", "2a", 0.4289, 0.8622, 0.4284], ["H", "2a", 0.4882, 0.3856, 0.7445], ["H", "2a", 0.4482, 0.9187, 0.9663], ["H", "2a", 0.4982, 0.6375, 0.627], ["O", "2a", 0.2601, 0.8516, 0.6424], ["N", "2a", 0.0298, 0.2983, 0.2221], ["N", "2a", 0.1734, 0.6003, 0.6791]], "relaxed_in": "r²SCAN+rVV10", "before_relaxation": {"source": "a measured one from the Crystallography Open Database", "space_group": "P2_1", "cell": {"a": 6.219, "b": 8.841, "c": 9.97, "beta": 90.79}, "sites": [["C", "2a", 0.0151, 0, 0.3509], ["C", "2a", 0.0389, 0.3366, 0.6818], ["C", "2a", 0.0724, 0.2132, 0.0978], ["C", "2a", 0.0777, 0.4545, 0.2145], ["C", "2a", 0.1389, 0.7523, 0.6961], ["C", "2a", 0.2384, 0.2853, 0.6077], ["C", "2a", 0.3073, 0.2292, 0.0604], ["C", "2a", 0.3124, 0.4785, 0.181], ["C", "2a", 0.3609, 0.5563, 0.6027], ["C", "2a", 0.3724, 0.3954, 0.0528], ["C", "2a", 0.4247, 0.3943, 0.6343], ["H", "2a", 0.0147, 0.001, 0.8559], ["H", "2a", 0.02, 0.7555, 0.9746], ["H", "2a", 0.0363, 0.1048, 0.108], ["H", "2a", 0.0456, 0.5041, 0.301], ["H", "2a", 0.0551, 0.0087, 0.447], ["H", "2a", 0.0638, 0.326, 0.7796], ["H", "2a", 0.0841, 0.7712, 0.3439], ["H", "2a", 0.1397, 0.0327, 0.2974], ["H", "2a", 0.2067, 0.2812, 0.5102], ["H", "2a", 0.2795, 0.1825, 0.6378], ["H", "2a", 0.2993, 0.4436, 0.975], ["H", "2a", 0.3298, 0.5665, 0.5055], ["H", "2a", 0.3311, 0.1805, 0.9724], ["H", "2a", 0.34, 0.5881, 0.1697], ["H", "2a", 0.3985, 0.177, 0.1281], ["H", "2a", 0.4038, 0.4416, 0.2562], ["H", "2a", 0.4516, 0.8652, 0.4215], ["H", "2a", 0.4702, 0.387, 0.7297], ["H", "2a", 0.4705, 0.9028, 0.9605], ["H", "2a", 0.4814, 0.625, 0.626], ["O", "2a", 0.2525, 0.8472, 0.6426], ["N", "2a", 0.0314, 0.2929, 0.2236], ["N", "2a", 0.1703, 0.5988, 0.679]]}}, "values": {"formation_energy_eV_per_atom": -0.201, "energy_above_hull_meV_per_atom": 94, "cohesive_energy_eV_per_atom": 4.44, "band_gap_eV": 4.91, "gap_is_direct": true, "least_direct_gap_eV": 4.91, "density_g_per_cm3": 1.27, "volume_Å3_per_atom": 7.52, "magnetic_order": "none", "covalent_groups_of_non_metals_per_formula_unit": {"C11H20N2O": 1}, "dimensions_of_bonding": 0, "is_polar": true, "nearest_neighbours_Å": {"C–H": 1.09, "C–O": 1.23, "C–N": 1.38}, "neighbours": {"C1, C3, C4 and C9": "2 H at 1.09 to 1.10 Å (107° apart), 1 N at 1.46 to 1.47 Å and 1 C at 1.52 Å (N–C–C 110 to 111°)", "C2, C6, C7, C8, C10 and C11": "2 H at 1.09 to 1.10 Å (106 to 108° apart) and 2 C at 1.52 to 1.53 Å (C–C–C 111 to 112°)", "C5": "1 O at 1.23 Å and 2 N at 1.38 Å", "H1, H2, H3, H4, H5, H6, H7, H8, H9, H10, H11, H12, H13, H14, H15, H16, H17, H18, H19 and H20": "1 C at 1.09 to 1.10 Å", "O": "1 C at 1.23 Å", "N1 and N2": "3 C at 1.38 to 1.47 Å"}, "lowest_mixture_of_other_formulas": [{"formula": "CH4", "space_group": "I-43m", "share_of_atoms": 0.441, "formation_energy_eV_per_atom": -0.258, "structure_is_from": "the Materials Project"}, {"formula": "C", "share_of_atoms": 0.235}, {"formula": "NH3·H2O", "space_group": "Pbca", "share_of_atoms": 0.206, "formation_energy_eV_per_atom": -0.675}, {"formula": "NH3", "space_group": "P2_13", "share_of_atoms": 0.118, "formation_energy_eV_per_atom": -0.365, "structure_is_from": "the Materials Project"}], "energy_above_that_mixture_meV_per_atom": 94}, "measured": ["Measured at 200 K: a = 6.219 Å, b = 8.841 Å, c = 9.970 Å and β = 90.79° (Betz et al., Acta Crystallographica E, 2011; COD 2229122). The relaxed volume is 6.7% smaller. In the measured cell, the relaxed fractional coordinates put every atom but H within 0.08 Å of its measured place, and every H within 0.21 Å. A measured place of H is often rough, above all where it was found with X-rays, which hardly see H and put it too near the atom that it is bonded to."], "notes_on_the_results": {"notes": ["Its volume ends 7% smaller than in the measured structure from which it began. The calculation leaves out thermal and zero-point expansion.", "The strongest bonds, judged by their lengths, form separate C₁₁H₂₀ON₂ groups, and the shortest contact between those is H–H at 2.25 Å. Between atoms other than H it is C–O at 3.29 Å.", "No moments survive from a start with parallel spins.", "The band gap is direct, at the zone-boundary point k = (0, 0, 0.5). The valence bands are as high at a point near k = (0, 0.33, 0), to within 0.01 eV. Here k is in the reciprocal axes of the conventional cell."]}, "run_times": {"relaxation_and_ground_state": ["The learned potential PET-MAD, first guess at the structure, which DFT may not use (68 atoms): 49 s on 4 vCPUs (AMD EPYC).", "r²SCAN+rVV10 single point (68 atoms, 24 k-points, spin-polarised): 19 s on 16 vCPUs (AMD EPYC).", "r²SCAN+rVV10 relaxation, 3 runs (68 atoms): from 10 s (24 k-points, 2 steps) to 37 s (24 k-points, 10 steps) on 16 vCPUs (AMD EPYC), summing to 74 s.", "r²SCAN+rVV10 single point with band energies, 2 runs (68 atoms, 24 k-points): 17 s (bands at 16 k-points) and 25 s (bands at 57 k-points) on 16 vCPUs (AMD EPYC).", "Together these used 39 vCPU-minutes."]}}